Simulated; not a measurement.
{"formula": "OsCl2F2", "space_group": "Cmmm", "property": "effective masses", "method": {"name": "r²SCAN+rVV10 without spin–orbit coupling or phonons, as the bare bands' conductivity masses, averaged over each edge's carriers at 300 K", "program": "The DFT code and BoltzTraP2 26.3.1"}, "notes": ["A carrier's mass is the harmonic mean over directions.", "The distance to the next band is the least at one k-point, among the states within 0.1 eV of the edge.", "Spin–orbit coupling on its heavy atoms can change the masses markedly.", "The moments are held in their order, which a real crystal may have lost at 300 K. Another order, even of nearly the same energy, can halve or double a heavy mass.", "The remaining notes are on the crystal's structure and ground state.", "Without a U, the gap in r²SCAN+rVV10 of a compound with moments on an open d shell can be several times too narrow.", "The magnetic orders were compared without spin–orbit coupling, which is strong on Os, and can change which is lowest.", "r²SCAN+rVV10 can choose the wrong magnetic order, or give one to a crystal that really has none."], "caution": "Some of these results are doubtful; see the notes after them.", "values": {"electron_mass_mₑ": 5.0, "electron_masses_by_direction_mₑ": {"along b": 3.1, "along a": 4.8, "along c": 14}, "electron_density_of_states_mass_mₑ": 4.7, "effective_density_of_conduction_states_at_300_K_per_cm3": 2.6e+20, "distance_to_the_next_conduction_band_of_its_spin_eV": 0.12, "hole_mass_mₑ": 1.4, "hole_masses_by_direction_mₑ": {"along c": 0.57, "along b": 3.3, "along a": 30}, "hole_density_of_states_mass_mₑ": 5.9, "effective_density_of_valence_states_at_300_K_per_cm3": 3.6e+20, "distance_to_the_next_valence_band_of_its_spin_eV": 0.02}, "structure": {"cell": {"a": 7.301, "b": 6.735, "c": 3.548}, "sites": [["Os", "2a", 0, 0, 0], ["Cl", "4j", 0, 0.2304, 0.5], ["F", "4g", 0.2583, 0, 0]], "relaxed_in": "r²SCAN+rVV10", "starting_structure": "a calculated one, made by putting other elements into a structure from the Materials Project or the Crystallography Open Database and relaxing it with the learned potential PET-OMat"}, "ground_state": {"method": "r²SCAN+rVV10", "program": "dft", "energy_above_hull_meV_per_atom": 0, "magnetic_order": "antiferromagnetic"}, "notes_on_the_results": {"notes": ["The gap of these bands, 1.43 eV, is well under HSE06's, 2.65, so their edges may be other states than the real ones, or have other shapes.", "The magnetic cell is twice as large as the crystal's primitive cell. That folds the bands, so the next band can be the same one, brought from another wavevector.", "The remaining notes are on the crystal's structure and ground state.", "The crystal's relaxation moved far from the starting structure.", "By the formula's charges, its Os has four 5d electrons, and in an octahedron spin–orbit coupling usually leaves such an ion with no moment (J = 0). So the real crystal may well have no moments on Os, and no order of them. In our tests K₂OsBr₆ and Ba₂YIrO₆ kept their moments even with the coupling, though both are really non-magnetic (Warzanowski et al., doi:10.1103/PhysRevB.108.125120, 2023; and Hammerath et al., arXiv:1707.06027, 2017)."], "on_the_method": {"known_error": "We have no test on magnets or on bands as narrow as its electrons', whose masses depend strongly on the functional, and whose real carriers often hop as small polarons."}}, "run_times": {"this_property": ["r²SCAN+rVV10 single point with band energies, 6 runs (10 atoms, 216 k-points, spin-polarised): from 5 s (bands at 1 k-point) to 18 s (bands at 320 k-points) on 16 vCPUs, summing to 73 s.", "BoltzTraP2, band interpolation and Boltzmann transport (10 atoms, 10 bands, 558 irreducible k-points): 10 s on 4 vCPUs (AMD EPYC).", "Together these used 20 vCPU-minutes."]}}